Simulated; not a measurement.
{"material": "amorphous La₁O₁.₀₉N₀.₂₇ on monolayer WS₂", "family": "amorphous insulators on monolayer channels", "design": {"channel": "WS2", "host": "La", "guest": null, "share": 0.1, "nitrogen": 0.2}, "what": "one periodic stack of partly crystallised La₁O₁.₀₉N₀.₂₇ and monolayer WS₂, with two interfaces", "formula": "La42W12H8N12O49S24", "method": "A stack is periodic, with one perfect trigonal prismatic sheet of 12 formula units between the two faces of a film of the insulator. The film was melted and quenched alone by the learned potential PET-MAD, with every mass set to 25 u, and four hydrogens on each face, which extra anions balance (two H₂O in an oxide). Restraints kept it within 21 Å, the anions apart, and each hydrogen on an anion near its face. That potential, with D3's dispersion, laid the sheet on the film and set the stack's height. Then r²SCAN+rVV10 relaxed its atoms for up to about eight steps at Γ, and r²SCAN at one other k-point lined up the sheet and the film's middle by the potentials at their atoms. The insulator's edges are medians over 6 cells of the glass alone, which PET-MAD quenched and r²SCAN relaxed. They are from PBE0 with 1/ε∞ of exact exchange, in one snapshot of PET-MAD's zero-point and 300 K vibrations. The sheet is cut from the 2H crystal, as r²SCAN+rVV10 relaxes that. Its edges are the free sheet's in HSE06, each moved as spin–orbit coupling moves r²SCAN's. The code is our DFT code, but for the crystal, the spin–orbit shifts and the glass's ε∞, which are VASP's.", "check_against_measurements": {"summary": "This method failed its check, against 20 barriers for holes by photoemission on MoS₂ and WS₂ of one or more layers. A change of insulator was 1.31 eV off (root mean square), where 0.5 was allowed and predicting no change gives 1.28. The values were 1.0 eV off, and the worst, one each of TiO₂ and ZnO, 2.5 eV. Three changes of channel on silica were 0.95 eV off, against 0.57. Six conduction edges by internal photoemission were from 0.4 eV too low to 1.4 eV too high. These figures are from before hydrogen was tethered to the anions in the melt. The channel's gap, which the barrier for electrons subtracts, is unchecked, as are the density, the permittivity and the bonds.", "properties": {}}, "caveats": ["The barriers rest on the dipoles of the film's faces, which the potential and the assumed amount of hydrogen set, and the standard errors leave that out. The potential feels no long-range field, and nothing keeps a film unpolarised. So a stack's barriers are for the film's middle, between faces whose own can differ by 2 eV. An insulator that is grown on a sheet may meet it quite differently, and its screening of the sheet's gap isn't included.", "A stack has a gap if r²SCAN gives it over 0.3 eV at its one k-point. The others are averaged in, and the mean is unsound if they are the majority.", "By our own rule, a cell is partly crystallised if its cations' strongest Bragg peak is over half a perfect crystal's. Glassy ones have 0.15 to 0.4 of it, and some lie between.", "The hybrid's gaps of these glasses can miss those of real films by about 2 eV either way. Silica's is 9.9 eV against a measured 8.9 (Afanas'ev and Stesmans, 2000).", "The quick quench leaves defects in some films, such as molecules of water, or silicon with under four anions."], "this_stack": {"electron_barrier_ev": null, "hole_barrier_ev": null, "r2scan_gap_at_one_k_point_ev": 0.029}, "mean_of_all_stacks": {"electron_barrier_ev": null, "hole_barrier_ev": null, "percent_with_a_gap": 0.0}, "partly_crystallised": true, "strongest_bragg_peak_of_the_cations": 0.706, "closest_pair_across_without_hydrogen": {"atoms": "S–O", "angstrom": 2.82}, "hydrogens_on_no_anion": 0, "quench_ps": 14.7, "structure_from_learned_potential": {"lattice_angstrom": [[10.97, 0.0, 0.0], [-5.485, 9.5, 0.0], [0.0, 0.0, 25.144]], "sites_fractional": [["W", 0.1765, 0.6786, 0.0564], ["S", 0.8447, 0.3481, 0.994], ["S", 0.8444, 0.3466, 0.1183], ["W", 0.345, 0.0144, 0.0553], ["S", 0.0101, 0.6793, 0.9945], ["S", 0.0098, 0.6808, 0.1183], ["W", 0.1776, 0.1792, 0.0549], ["S", 0.8437, 0.8456, 0.9939], ["S", 0.8452, 0.8484, 0.1184], ["W", 0.3425, 0.5117, 0.0559], ["S", 0.0106, 0.1794, 0.9934], ["S", 0.0121, 0.1798, 0.1182], ["W", 0.5115, 0.8474, 0.0563], ["S", 0.1762, 0.512, 0.9939], ["S", 0.177, 0.5117, 0.1185], ["W", 0.5107, 0.3452, 0.0553], ["S", 0.1773, 0.012, 0.993], ["S", 0.1793, 0.0154, 0.1169], ["W", 0.6777, 0.6809, 0.0571], ["S", 0.3437, 0.3464, 0.9927], ["S", 0.3453, 0.3456, 0.116], ["W", 0.8445, 0.0132, 0.0558], ["S", 0.5092, 0.6782, 0.9954], ["S", 0.5088, 0.6799, 0.1188], ["W", 0.6777, 0.1807, 0.056], ["S", 0.3443, 0.8453, 0.994], ["S", 0.3436, 0.8477, 0.117], ["W", 0.844, 0.513, 0.0568], ["S", 0.512, 0.1798, 0.9926], ["S", 0.5106, 0.1801, 0.1181], ["W", 0.0111, 0.8471, 0.0558], ["S", 0.6769, 0.5148, 0.9955], ["S", 0.6762, 0.5124, 0.1189], ["W", 0.0101, 0.3459, 0.056], ["S", 0.678, 0.0139, 0.994], ["S", 0.6787, 0.0144, 0.1184], ["O", 0.6391, 0.8244, 0.8894], ["La", 0.5741, 0.5748, 0.7193], ["La", 0.5733, 0.3771, 0.8388], ["N", 0.5182, 0.3342, 0.5026], ["O", 0.5168, 0.3676, 0.284], ["La", 0.6643, 0.1311, 0.3126], ["O", 0.017, 0.7516, 0.5965], ["O", 0.1001, 0.1883, 0.745], ["La", 0.2703, 0.9124, 0.3719], ["La", 0.3766, 0.6424, 0.6076], ["O", 0.0371, 0.7514, 0.3509], ["La", 0.1683, 0.4507, 0.7288], ["O", 0.3727, 0.9879, 0.2849], ["O", 0.9339, 0.2759, 0.4507], ["O", 0.0241, 0.0102, 0.4322], ["La", 0.2869, 0.1699, 0.2753], ["O", 0.1252, 0.2077, 0.5265], ["La", 0.8714, 0.0185, 0.2471], ["La", 0.1217, 0.4066, 0.254], ["O", 0.2624, 0.765, 0.551], ["O", 0.9738, 0.4857, 0.7602], ["N", 0.2993, 0.1337, 0.6309], ["O", 0.7631, 0.5915, 0.3404], ["N", 0.8821, 0.0193, 0.6008], ["La", 0.4309, 0.8782, 0.7311], ["O", 0.1794, 0.6609, 0.6746], ["La", 0.4066, 0.6679, 0.8412], ["O", 0.661, 0.0445, 0.5164], ["O", 0.6637, 0.0658, 0.7163], ["O", 0.1033, 0.6336, 0.2368], ["O", 0.2745, 0.9443, 0.4645], ["N", 0.3885, 0.6276, 0.2831], ["La", 0.0217, 0.1899, 0.3793], ["O", 0.8024, 0.5471, 0.8842], ["O", 0.4181, 0.6624, 0.7453], ["La", 0.8824, 0.0388, 0.5058], ["O", 0.6045, 0.9343, 0.2566], ["N", 0.0667, 0.9231, 0.2395], ["O", 0.0524, 0.9672, 0.876], ["La", 0.3084, 0.1834, 0.7294], ["N", 0.8005, 0.0159, 0.3393], ["O", 0.8051, 0.5234, 0.6772], ["O", 0.5509, 0.3501, 0.7443], ["O", 0.1631, 0.44, 0.5925], ["La", 0.253, 0.8943, 0.6252], ["La", 0.0593, 0.722, 0.5059], ["La", 0.1234, 0.2153, 0.6189], ["O", 0.3316, 0.1596, 0.3701], ["La", 0.7515, 0.3148, 0.7275], ["O", 0.8487, 0.5819, 0.4495], ["La", 0.378, 0.8137, 0.2373], ["O", 0.815, 0.7935, 0.7046], ["O", 0.2387, 0.9319, 0.7348], ["O", 0.94, 0.2838, 0.6729], ["La", 0.3165, 0.578, 0.3836], ["O", 0.4714, 0.886, 0.6307], ["La", 0.5056, 0.5307, 0.231], ["O", 0.3412, 0.4072, 0.6852], ["O", 0.4002, 0.6349, 0.5085], ["La", 0.9434, 0.4982, 0.3853], ["La", 0.5785, 0.5809, 0.5004], ["N", 0.3285, 0.184, 0.8315], ["La", 0.2783, 0.1729, 0.4682], ["N", 0.8565, 0.242, 0.2516], ["O", 0.998, 0.7399, 0.8089], ["O", 0.7052, 0.3023, 0.3812], ["O", 0.0964, 0.4322, 0.3436], ["O", 0.0822, 0.1818, 0.2914], ["La", 0.8983, 0.6764, 0.2695], ["O", 0.2886, 0.3523, 0.225], ["N", 0.8435, 0.0021, 0.811], ["O", 0.1871, 0.449, 0.8196], ["O", 0.2601, 0.367, 0.4264], ["La", 0.0748, 0.1809, 0.8444], ["La", 0.6935, 0.0621, 0.8525], ["La", 0.9715, 0.4658, 0.8519], ["La", 0.6966, 0.0795, 0.6158], ["O", 0.7407, 0.7537, 0.2546], ["O", 0.5789, 0.633, 0.4049], ["O", 0.1578, 0.6226, 0.4353], ["La", 0.7327, 0.3003, 0.4969], ["O", 0.9647, 0.4854, 0.5282], ["La", 0.9982, 0.703, 0.7231], ["La", 0.2175, 0.9101, 0.8403], ["O", 0.9203, 0.2471, 0.8792], ["N", 0.4438, 0.8908, 0.8218], ["O", 0.4432, 0.8421, 0.3868], ["La", 0.1439, 0.4334, 0.4994], ["La", 0.5205, 0.3373, 0.6026], ["La", 0.8345, 0.7942, 0.8501], ["La", 0.8574, 0.7733, 0.409], ["La", 0.8157, 0.772, 0.6092], ["N", 0.7098, 0.2912, 0.5911], ["La", 0.6146, 0.7899, 0.3302], ["La", 0.9583, 0.4757, 0.6191], ["O", 0.1905, 0.6827, 0.8824], ["N", 0.573, 0.5937, 0.5986], ["O", 0.5969, 0.591, 0.8121], ["La", 0.866, 0.0302, 0.7217], ["La", 0.561, 0.3982, 0.3747], ["O", 0.7184, 0.2862, 0.8194], ["O", 0.808, 0.7943, 0.5047], ["La", 0.4368, 0.8628, 0.4862], ["H", 0.0629, 0.9206, 0.1988], ["H", 0.0814, 0.6298, 0.1992], ["H", 0.815, 0.2601, 0.2179], ["H", 0.1469, 0.903, 0.247], ["H", 0.3093, 0.1736, 0.872], ["H", 0.6194, 0.8053, 0.9267], ["H", 0.794, 0.5396, 0.9223], ["H", 0.2028, 0.6944, 0.9202]]}, "structure_after_r2scan": {"lattice_angstrom": [[10.97, 0.0, 0.0], [-5.485, 9.5, 0.0], [0.0, 0.0, 25.144]], "sites_fractional": [["W", 0.2366, 0.7469, 0.0585], ["S", 0.9069, 0.416, 0.9962], ["S", 0.905, 0.4141, 0.1207], ["W", 0.4067, 0.0847, 0.0576], ["S", 0.0717, 0.7495, 0.996], ["S", 0.0732, 0.7504, 0.1207], ["W", 0.2409, 0.2499, 0.0584], ["S", 0.9033, 0.9137, 0.9968], ["S", 0.9079, 0.9194, 0.1214], ["W", 0.4044, 0.5771, 0.0605], ["S", 0.0722, 0.2483, 0.9962], ["S", 0.0726, 0.2476, 0.1209], ["W", 0.575, 0.9184, 0.0602], ["S", 0.2413, 0.5804, 0.9976], ["S", 0.2388, 0.5812, 0.1218], ["W", 0.5712, 0.4141, 0.0585], ["S", 0.2379, 0.0818, 0.9955], ["S", 0.2407, 0.0835, 0.1204], ["W", 0.7408, 0.7511, 0.0616], ["S", 0.4066, 0.4159, 0.9957], ["S", 0.4071, 0.4121, 0.1209], ["W", 0.9037, 0.0819, 0.0583], ["S", 0.5716, 0.747, 0.0015], ["S", 0.5701, 0.7477, 0.1237], ["W", 0.7387, 0.2464, 0.0581], ["S", 0.4064, 0.9143, 0.9966], ["S", 0.4044, 0.9172, 0.1198], ["W", 0.9083, 0.5836, 0.0591], ["S", 0.5735, 0.2498, 0.9952], ["S", 0.573, 0.2481, 0.1206], ["W", 0.072, 0.9154, 0.0584], ["S", 0.7396, 0.5862, 0.9993], ["S", 0.739, 0.5798, 0.1225], ["W", 0.0729, 0.4152, 0.0589], ["S", 0.7376, 0.0799, 0.9956], ["S", 0.7407, 0.0839, 0.1218], ["O", 0.6144, 0.7971, 0.8861], ["La", 0.5559, 0.5453, 0.7181], ["La", 0.5477, 0.3458, 0.8368], ["N", 0.496, 0.3116, 0.5031], ["O", 0.4968, 0.3512, 0.2877], ["La", 0.6493, 0.1368, 0.3044], ["O", 0.9906, 0.7155, 0.5969], ["O", 0.0793, 0.1681, 0.7427], ["La", 0.2562, 0.902, 0.3746], ["La", 0.3572, 0.6118, 0.6081], ["O", 0.0258, 0.7553, 0.346], ["La", 0.1451, 0.424, 0.726], ["O", 0.3701, 0.9796, 0.2865], ["O", 0.9196, 0.2637, 0.4457], ["O", 0.9907, 0.9759, 0.4294], ["La", 0.2724, 0.1562, 0.2756], ["O", 0.0939, 0.1827, 0.5244], ["La", 0.8523, 0.0029, 0.2514], ["La", 0.1117, 0.3926, 0.2536], ["O", 0.2196, 0.7162, 0.5492], ["O", 0.9487, 0.4578, 0.7537], ["N", 0.2709, 0.103, 0.6266], ["O", 0.7722, 0.5131, 0.3335], ["N", 0.8556, 0.9841, 0.6012], ["La", 0.4056, 0.8497, 0.7276], ["O", 0.1646, 0.644, 0.674], ["La", 0.3834, 0.6388, 0.8373], ["O", 0.6483, 0.0265, 0.515], ["O", 0.6402, 0.0364, 0.7151], ["O", 0.0958, 0.6192, 0.2336], ["O", 0.2484, 0.9229, 0.4683], ["N", 0.3782, 0.6231, 0.2858], ["La", 0.013, 0.1732, 0.38], ["O", 0.7679, 0.5092, 0.8853], ["O", 0.3945, 0.6327, 0.7414], ["La", 0.8588, 0.003, 0.5037], ["O", 0.5956, 0.9266, 0.2523], ["N", 0.0624, 0.9169, 0.2338], ["O", 0.0258, 0.9371, 0.8773], ["La", 0.2809, 0.1531, 0.7285], ["N", 0.784, 0.0283, 0.3373], ["O", 0.77, 0.502, 0.6758], ["O", 0.5227, 0.3194, 0.7435], ["O", 0.1369, 0.4169, 0.5927], ["La", 0.2284, 0.8633, 0.6206], ["La", 0.0234, 0.6953, 0.5027], ["La", 0.0957, 0.191, 0.6173], ["O", 0.3078, 0.1401, 0.3716], ["La", 0.7244, 0.2881, 0.7229], ["O", 0.8125, 0.5499, 0.4447], ["La", 0.3658, 0.8021, 0.2379], ["O", 0.7963, 0.7681, 0.7092], ["O", 0.2136, 0.9048, 0.7354], ["O", 0.914, 0.2512, 0.6686], ["La", 0.2984, 0.5593, 0.3861], ["O", 0.4489, 0.8604, 0.6211], ["La", 0.5023, 0.5312, 0.2416], ["O", 0.3217, 0.3798, 0.6784], ["O", 0.3838, 0.6141, 0.5044], ["La", 0.9159, 0.4522, 0.3866], ["La", 0.5646, 0.5601, 0.4979], ["N", 0.3007, 0.1544, 0.8297], ["La", 0.2597, 0.1533, 0.4715], ["N", 0.8486, 0.2383, 0.245], ["O", 0.9752, 0.7036, 0.8097], ["O", 0.6648, 0.2517, 0.3888], ["O", 0.0856, 0.4144, 0.3423], ["O", 0.0693, 0.1677, 0.29], ["La", 0.8991, 0.6617, 0.2698], ["O", 0.2867, 0.3485, 0.2233], ["N", 0.8253, 0.9818, 0.8103], ["O", 0.1584, 0.4246, 0.8174], ["O", 0.2466, 0.3511, 0.4275], ["La", 0.0504, 0.156, 0.8436], ["La", 0.6707, 0.0381, 0.849], ["La", 0.9476, 0.4436, 0.8472], ["La", 0.6796, 0.057, 0.6134], ["O", 0.7376, 0.7457, 0.2789], ["O", 0.5818, 0.6211, 0.3971], ["O", 0.1318, 0.6013, 0.434], ["La", 0.7046, 0.27, 0.4944], ["O", 0.9304, 0.456, 0.5262], ["La", 0.9764, 0.6787, 0.7222], ["La", 0.1965, 0.8811, 0.8388], ["O", 0.8962, 0.2242, 0.8816], ["N", 0.4157, 0.8605, 0.8186], ["O", 0.4227, 0.8252, 0.396], ["La", 0.1217, 0.4167, 0.4997], ["La", 0.495, 0.313, 0.6036], ["La", 0.8101, 0.7677, 0.8448], ["La", 0.8397, 0.7442, 0.3997], ["La", 0.7932, 0.7396, 0.6104], ["N", 0.6808, 0.2626, 0.595], ["La", 0.5918, 0.8059, 0.3401], ["La", 0.9386, 0.4572, 0.6168], ["O", 0.1671, 0.6554, 0.8841], ["N", 0.5531, 0.5691, 0.5952], ["O", 0.5709, 0.5614, 0.8113], ["La", 0.8435, 0.0043, 0.7202], ["La", 0.5503, 0.3758, 0.3773], ["O", 0.699, 0.2624, 0.8159], ["O", 0.8001, 0.7638, 0.507], ["La", 0.4103, 0.8406, 0.4925], ["H", 0.059, 0.9328, 0.1939], ["H", 0.0689, 0.6151, 0.1965], ["H", 0.8111, 0.2631, 0.2117], ["H", 0.138, 0.8879, 0.2355], ["H", 0.2786, 0.1398, 0.8701], ["H", 0.5956, 0.7796, 0.9236], ["H", 0.7737, 0.5201, 0.9233], ["H", 0.1814, 0.6666, 0.9219]]}, "definitions": "The barrier for holes is the channel's valence edge less the insulator's, and that for electrons is the insulator's conduction edge less the channel's. By our own rule, the glass's valence edge passes over one filled level for every 20 anions, which in oxides usually puts it 0.2 to 0.7 eV under the highest, and with nitrogen can put it further. Its conduction edge passes over up to as many empty levels that are spread over fewer than ten atoms.", "notes_on_the_results": {"why_null": "Most of this design's stacks have no gap, so charge can cross their interfaces and pin the line-up. The mean barriers are left null, as are those of each stack with no gap."}, "run_times": ["r²SCAN and HSE06 on the channel in our DFT code, 2 runs (3 to 12 atoms): 22 to 28 s each on 16 vCPUs (AMD EPYC, Intel Xeon).", "melt, quench and vibrations of the glass with PET-MAD, 6 runs (92 atoms): 1,346 to 2,414 s each on 4 vCPUs (AMD EPYC).", "r²SCAN relaxation of the glass in our DFT code, 6 runs (92 atoms): 142 to 926 s each on 16 vCPUs (AMD EPYC, Intel Xeon).", "levels of the glass in our DFT code, once with HSE06 and twice with dielectric-dependent PBE0, 6 runs (92 atoms): 283 to 610 s each on 16 vCPUs (AMD EPYC, Intel Xeon).", "melt and quench of the film with PET-MAD, 16 runs (111 atoms): 1,214 to 1,826 s each on 4 vCPUs (AMD EPYC).", "relaxation of the sheet on the film with PET-MAD and D3, 16 runs (147 atoms): 269 to 504 s each on 4 vCPUs (AMD EPYC).", "r²SCAN+rVV10 relaxation of the stack in our DFT code, 16 runs (147 atoms): 82 to 388 s each on 16 vCPUs (AMD EPYC, Intel Xeon)."]}